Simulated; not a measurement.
{"formula": "RuPd3Pt4", "space_group": "I4/mmm", "property": "Mössbauer parameters", "of": {"nucleus": "99Ru"}, "method": {"name": "r²SCAN", "program": "dft", "known_error": "In our tests its isomer shifts missed 11 measured ones by 0.06 mm/s on average, of a range of 1.9."}, "notes": ["The parameters are for atoms at rest. Velocities are for the γ ray of 89.4 keV. The coupling is eQVzz, for the excited level's tabulated quadrupole moment Q of +231 mb (Stone, IAEA, INDC(NDS)-0833, 2021).", "The hyperfine field rests on the calculated magnetic order, leaves out its orbital and dipolar parts, which can be as large, and isn't given as a value. In our tests on two oxides, with parallel spins, it was 0.9 and 2.9 times the measured one.", "The isomer shift is against Ru metal, from the density at the nucleus by a straight line that is fitted to the measured shifts of 11 sites. Four of those are complex ions, which we calculated in salts of our own choice. We haven't compared this nucleus's calculated couplings with measured ones.", "Spin–orbit coupling is left out, which can move the gradients at and beside Pt. In our tests it moved some heavy elements' by next to nothing, and Bi's in Bi₂Se₃ by over half.", "The gradients are those of the magnetic state, whose order, uneven filling of the orbitals or slight distortion can give a site a gradient or an asymmetry that the structure's symmetry forbids.", "The remaining notes are on the crystal's structure and ground state.", "The magnetic orders were compared without spin–orbit coupling, which is strong on Ru, and can change which is lowest.", "r²SCAN can give a metal moments that are too large, or that the real one lacks, and can choose the wrong order."], "structure": {"cell": {"a": 3.906, "c": 15.735}, "sites": [["Ru", "2a", 0, 0, 0], ["Pd", "2b", 0, 0, 0.5], ["Pd", "4e", 0, 0, 0.2495], ["Pt", "8g", 0, 0.5, 0.1225]], "relaxed_in": "r²SCAN", "starting_structure": "a calculated one from the Alexandria database"}, "values": {"sites": {"Ru": {"isomer_shift_mm_per_s": -0.33, "quadrupole_coupling_mm_per_s": 0.08, "Vzz_1e21_V_per_m2": 1.01, "asymmetry": 0.61, "Vzz_axis": "at 46° to its shortest bond (to Pt)", "contact_hyperfine_field_T": null}}}, "ground_state": {"method": "r²SCAN", "program": "dft", "energy_above_hull_meV_per_atom": 35, "magnetic_order": "antiferromagnetic"}, "notes_on_the_results": {"notes": ["At Ru the calculation gives a contact hyperfine field of size 32.0 T.", "By Löwdin's projections, Ru's d orbitals hold 7.04 electrons, and dxy + dx²−y² − (dxz + dyz)/2 − dz² is +0.09, with z along the axis of Vzz. These counts move charge from anions to cations, so they compare only between sites with like neighbours, and to about 0.03 electron. A positive imbalance makes Vzz more positive, but uneven p orbitals, which aren't counted, often outweigh it."]}, "run_times": {"this_property": ["r²SCAN single point with electric field gradients, 2 runs (16 atoms, spin-polarised): 58 s (864 k-points) and 59 s (450 k-points) on 16 vCPUs.", "r²SCAN single point (16 atoms, 450 k-points, spin-polarised): 2.5 min on 16 vCPUs (Intel Xeon).", "Together these used 72 vCPU-minutes."]}}